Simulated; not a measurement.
{"material": "amorphous Ga₉Se₉₁", "family": "infrared chalcogenide glasses", "design": {"base": "Se", "second": "Ga", "second_percent": 9, "third": null, "third_percent": 0, "fourth": null, "fourth_percent": 0}, "nominal_atomic_percent": {"Ga": 9.0, "Se": 91.0}, "method": "One cell of this glass. A learned potential (a NEP) made a melt of about 101 atoms at 1400 K. The DFT code then cooled it on r²SCAN+rVV10's own forces, from 1200 to 300 K at 14 K/ps under 0.3 GPa, at Γ, with large-core PAW datasets, a cutoff of 300 eV, a smearing of 0.15 eV, steps of 10 fs and a loose convergence of the electrons. It then relaxed the atoms and the volume at 0 K, with its usual datasets. One cell's values scatter about the glass's. The load was chosen to bring six trial glasses near their measured densities when a learned potential cooled them. So fast a quench leaves more disorder than a real glass has, and the composition may really crystallise or unmix. The DFT code calculated the cells in r²SCAN+rVV10 at Γ, without spin. A cell counts as relaxed if no force is over 0.15 eV/Å. A learned potential proposes how the ions follow a strain or a field, and directions in which it slides are pinned. That can leave one cell's modulus a fifth too high. The moduli are Voigt's averages, an upper bound. Neighbours are counted within 0.4 Å of the sum of their covalent radii but not across four-membered rings, and their means are over the atoms. The mean bond length averages each kind of bond's median. The formation energy is from the elements' crystals, in the same build and at the same cutoff but on their own k-meshes, with no correction. The electrons' responses are plain r²SCAN's. ε∞ and the Born charges are by perturbation theory, on a shifted 2×2×2 mesh. The spectrum is the DFT code's, of independent electrons on a 2×2×2 mesh, with the empty bands raised by HSE06's shift. Tauc's line is fitted where α is 100,000 to 400,000 per cm. The index is at 1550 nm, from that spectrum alone. The index leaves out the defects' absorption, below the Tauc gap or under 0.25 eV in r²SCAN. From that cut up to the foot of the range of Tauc's fit, or to 0.2 eV above the cut if that is higher, ε₂ is capped by a curve of Tauc's form, (1 − cut/E)², which is scaled to meet the spectrum there, so that ε₂ falls to zero with no step. That shape is a choice. The cut, and the share of ε₂ that the cap keeps, are the whole glass's. A nearly gapless cell's index can be a fifth from the others'. In plain r²SCAN this cell's gap is 1.28 eV at Γ, but 1.22 eV on the spectrum's mesh, so a gap at Γ overstates its band gap.", "check_against_measurements": "None of these values has been checked against measurements.", "atoms_in_the_cell": {"Ga": 8, "Se": 90}, "density_g_per_cm3": 4.316, "youngs_modulus_gpa": null, "mean_coordination": 2.245, "mean_bond_length_angstrom": 2.37, "formation_energy_ev_per_atom": -0.047, "static_dielectric_constant": 8.49, "refractive_index": 2.64, "tauc_gap_ev": null, "bulk_modulus_gpa": null, "shear_modulus_gpa": null, "electronic_dielectric_constant": 7.13, "hse06_gap_between_levels_at_gamma_ev": 1.83, "failures": [], "structure_relaxed_by_dft": {"cubic_cell_side_angstrom": 14.341, "positions_angstrom": {"Ga": [[8.883, 1.116, 12.93], [6.353, 0.439, 0.713], [0.07, 1.082, 12.35], [13.147, 7.837, 5.489], [2.994, 3.087, 11.467], [12.121, 1.403, 5.899], [9.055, 12.859, 1.293], [9.589, 2.0, 7.384]], "Se": [[0.848, 4.404, 11.023], [4.593, 8.779, 11.761], [12.656, 11.682, 11.449], [11.181, 0.549, 10.29], [11.449, 9.383, 4.786], [13.815, 8.033, 7.751], [5.539, 5.069, 8.242], [4.915, 10.428, 4.257], [14.267, 4.386, 5.46], [2.766, 6.43, 6.045], [3.227, 7.328, 0.723], [9.463, 12.015, 3.483], [12.834, 0.667, 14.102], [3.5, 2.675, 1.428], [2.259, 12.776, 14.157], [4.212, 8.165, 6.798], [7.749, 12.875, 4.882], [11.921, 10.873, 1.587], [11.177, 2.17, 3.823], [14.132, 8.092, 11.839], [7.29, 1.737, 4.039], [9.174, 2.865, 5.0], [1.361, 11.157, 1.265], [9.268, 5.555, 2.614], [14.219, 0.388, 5.412], [2.294, 1.489, 13.048], [3.116, 9.125, 13.546], [6.267, 1.421, 12.802], [0.279, 13.23, 10.921], [4.354, 0.566, 2.008], [4.13, 5.064, 12.219], [7.593, 2.042, 8.623], [6.704, 7.374, 14.252], [6.633, 12.246, 0.594], [1.979, 1.493, 8.322], [7.096, 6.856, 7.687], [11.015, 6.971, 10.402], [6.66, 3.544, 2.615], [12.525, 5.745, 4.568], [13.786, 12.128, 2.244], [10.854, 7.222, 2.071], [2.269, 13.524, 8.228], [8.55, 8.798, 13.903], [13.091, 2.93, 0.337], [1.333, 4.876, 8.729], [9.569, 5.23, 9.807], [10.158, 10.316, 8.989], [9.406, 13.66, 11.462], [3.633, 13.208, 6.328], [10.878, 3.804, 0.07], [5.748, 12.526, 3.685], [13.574, 10.189, 12.878], [12.295, 11.477, 5.578], [0.96, 3.456, 3.605], [10.092, 3.097, 12.333], [9.384, 9.009, 1.731], [13.975, 6.346, 0.79], [10.729, 12.027, 14.178], [7.002, 12.2, 12.542], [1.743, 5.603, 0.074], [3.29, 7.62, 10.197], [9.112, 5.691, 7.552], [12.778, 6.67, 13.074], [6.335, 3.288, 7.017], [5.41, 13.764, 11.861], [3.905, 2.325, 9.416], [11.692, 13.453, 8.556], [8.285, 6.613, 4.478], [14.214, 10.886, 6.75], [8.764, 0.942, 1.031], [14.149, 1.381, 3.282], [9.657, 8.873, 10.744], [11.69, 2.972, 7.654], [6.566, 10.223, 8.088], [4.429, 3.911, 3.227], [1.546, 10.64, 5.12], [0.663, 8.761, 3.887], [6.289, 12.384, 8.875], [5.823, 8.993, 2.576], [2.036, 12.067, 11.92], [6.398, 4.985, 11.532], [2.421, 7.131, 3.854], [5.697, 13.926, 7.19], [2.973, 9.223, 8.46], [13.516, 5.763, 8.307], [6.083, 7.019, 3.779], [7.41, 5.222, 13.661], [10.298, 14.066, 6.675], [13.532, 2.731, 10.845], [8.726, 9.875, 7.182]]}}, "notes_on_the_results": {"why_null": "Values of tauc_gap_ev that aren't known to be sound are left out. Values of youngs_modulus_gpa, bulk_modulus_gpa and shear_modulus_gpa that aren't known to be sound are left out."}, "run_times": ["melt and quench on a learned NEP in LAMMPS, and an anneal on PET-MAD-S 1.6, of which only 4 hot melts are used here, 6 runs (97 to 104 atoms): 726 to 1,216 s each on 4 vCPUs (AMD EPYC, Intel Xeon).", "r²SCAN+rVV10 dynamics in the DFT code, for one of a quench's four stages, 16 runs (98 to 104 atoms): 173 to 256 s each on one H200.", "r²SCAN+rVV10 relaxation, 4 runs (98 to 104 atoms): 227 to 440 s each on 8 vCPUs (AMD EPYC).", "r²SCAN optical spectrum and HSE06 levels in the DFT code, 4 runs (98 to 104 atoms): 124 to 220 s each on 16 vCPUs (AMD EPYC).", "r²SCAN+rVV10 elastic constants in the DFT code, with the ions' moves proposed by the learned potential PET-MAD-S 1.6, 4 runs (98 to 104 atoms): 220 to 1,256 s each on 16 vCPUs (AMD EPYC, Intel Xeon).", "r²SCAN response to a field in the DFT code, 2 runs (98 atoms): 938 to 1,296 s each on 16 vCPUs (Intel Xeon).", "r²SCAN+rVV10 force constants in the DFT code, along moves proposed by the learned potential PET-MAD-S 1.6, 2 runs (98 atoms): 165 to 306 s each on 16 vCPUs (AMD EPYC, Intel Xeon)."]}